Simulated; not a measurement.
{"formula": "Bi2(SO4)(TeO3)2", "space_group": "C2/c", "property": "band gap under pressure", "method": {"name": "r²SCAN, from cells of slightly less and more volume with the shape and atoms relaxed, at 0 K", "program": "dft", "known_error": "In our tests of r²SCAN on nine mostly stiff crystals without moments, the gap's dE/d ln V was on average 1.0 eV from the measured one and its dE/dP 7 meV per GPa, though a soft crystal's error per GPa can be many times that."}, "notes": ["The slopes leave out spin–orbit coupling, which can change them.", "The remaining notes are on the crystal's structure and ground state.", "With spin–orbit coupling a gap in r²SCAN is usually too narrow, so it needn't be nearer the real one than the gap without."], "caution": "Some of these results are doubtful; see the notes after them.", "values": {"gap_slope_with_pressure_meV_per_GPa": -28.6, "gap_slope_with_log_volume_eV": 1.09, "least_direct_gap_slope_with_log_volume_eV": null, "hydrostatic_bulk_modulus_GPa": 38.2}, "structure": {"cell": {"a": 15.829, "b": 7.563, "c": 8.117, "beta": 112.79}, "sites": [["Bi", "8f", 0.1814, 0.1479, 0.1436], ["Te", "8f", 0.1139, 0.4263, 0.4647], ["S", "4e", 0, 0.8979, 0.25], ["O", "8f", 0.0128, 0.214, 0.9083], ["O", "8f", 0.0833, 0.0093, 0.2988], ["O", "8f", 0.1244, 0.3703, 0.2461], ["O", "8f", 0.1957, 0.2665, 0.6218], ["O", "8f", 0.2013, 0.3879, 0.0056]], "relaxed_in": "r²SCAN", "starting_structure": "a calculated one from the Materials Cloud three-dimensional crystals database, as copied in the data set Massive Atomic Diversity"}, "ground_state": {"method": "r²SCAN", "program": "dft", "energy_above_hull_meV_per_atom": 0, "band_gap_eV": 4.05, "band_gap_with_spin_orbit_eV": 3.67, "magnetic_order": "none"}, "notes_on_the_results": {"notes": ["With 2% less and more volume (steps of 0.02 in ln V), and the shape and atoms relaxed, the pressure changes by +0.82 and −0.70 GPa, which is a bulk modulus of 38.2 GPa. Each 1% of volume changes a by 0.27%, b by 0.55% and c by 0.17%, and the angles too.", "The r²SCAN gap changes by −21 meV when squeezed and by +23 meV when stretched, so dE/d ln V is 1.09 eV and dE/dP is −28.6 meV per GPa.", "The least direct gap changes by −28 meV when squeezed and by −8 meV when stretched. Those make no single slope. The squeezed side alone gives a dE/d ln V of 1.38 eV and the stretched side −0.39, and neither counts as a result.", "The remaining notes are on the crystal's structure and ground state.", "Without spin–orbit coupling, a wide gap in r²SCAN of an oxide of Bi is typically within about 10% of the measured edge of absorption."]}, "run_times": {"this_property": ["r²SCAN relaxation in a fixed cell, 7 runs (30 atoms, 96 k-points): from 19 s (1 step) to 67 s (7 steps) on 16 vCPUs (AMD EPYC), summing to 5.5 min.", "r²SCAN single point with band energies, 3 runs (30 atoms, 3×3×3 k-mesh, bands at 35 k-points): 13 to 16 s each on 16 vCPUs (AMD EPYC), summing to 44 s.", "Together these used 1.7 vCPU-hours."]}}